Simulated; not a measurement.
{"formula": "Ta2C", "space_group": "P-3m1", "property": "barrier to an atom's migration", "of": {"atom": "Ta", "mechanism": "vacancy", "path": "the easiest"}, "method": {"name": "r²SCAN in a supercell, on paths from nudged elastic bands in the learned potential PET-MAD", "program": "The DFT code, with UPET 0.3.1 and ASE 3.30 for the paths"}, "notes": ["The barrier is the least energy, above the lowest form of one isolated vacancy, at which the hops that were found join into an endless path. The energy to make the vacancy, its binding to other defects, and zero-point motion are left out.", "The supercell has 54 atoms and repeats every 9.3 Å, with the crystal's lattice held. The vacancy is neutral, since the crystal is a metal.", "The potential's own values and the size corrections come from structures that the learned potential PET-MAD relaxed and DFT didn't. The potential was trained on r²SCAN.", "Each energy has its own size correction, for the strain between the defect and its periodic copies, which the potential finds in a cell of 324 atoms.", "Fixed settings of the search for hops, unless a run says otherwise: BFGS relaxes the defect's forms to 0.015 eV/Å or for 150 steps, whichever comes first. A band starts with 5 to 9 images between its ends, and has springs of 1 eV/Å² and the improved tangent. FIRE moves it to 0.3 eV/Å or for 25 steps, and then, with its top image climbing and looser limits for the others, to 0.04 eV/Å or for 80 steps. A band that passes a resting place is split there. A top image that hasn't settled is then moved on its own, by BFGS. A hop is given up if its ends relax to other places, if over 0.12 eV/Å is left on its top image, or if an atom jumps over 2.2 Å between images. In a larger cell BFGS relaxes each form and saddle to 0.01 eV/Å or for 110 steps, with a saddle kept from moving along its band. Any band still running 120 minutes into the search is stopped, and so is any relaxation at 180 minutes.", "Fixed settings of DFT's correction of a hop: it takes up to 10 quasi-Newton steps, which start from the potential's force constants and move no atom over 0.2 Å. They end once the next is predicted to change the energy by under 0.02 eV, or 0.06 after the last that is allowed, and that change is added. A saddle whose first forces reach 0.15 eV/Å (rms) is also tested by a step off it, if any step is left.", "The values leave out spin–orbit coupling."], "caution": "Some of these results are doubtful; see the notes after them.", "values": {"barrier_eV": 3.07, "path_crosses_the_crystal": "in the ab plane", "hops_calculated_in_DFT": [{"between": "two Ta sites", "length_Å": 3.03, "saddle_above_the_lowest_form_eV": 3.07}], "neighbours_of_the_moving_atom": {"at_the_limiting_saddle": "4 C at 2.89 Å and 4 Ta at 2.75 Å", "nearest_other_atom_there": "Ta at 3.39 Å", "nearest_C_there_had_they_not_moved": "2.92 Å", "nearest_C_when_it_is_on_its_lattice_site": "3 at 2.19 Å"}, "size_correction_in_the_barrier_eV": 0.02, "by_the_learned_potential_alone": {"barrier_eV": 3.5, "energies_along_the_limiting_hop_without_size_correction_eV": [0.0, 0.89, 2.76, 3.48, 2.86, 0.99, 0.04], "limiting_hop_bows_by_Å": 0.1}}, "structure": {"cell": {"a": 3.11, "c": 4.943}, "sites": [["Ta", "2d", "1/3", "2/3", 0.2534], ["C", "1a", 0, 0, 0]], "relaxed_in": "r²SCAN", "starting_structure": "a measured one from the Crystallography Open Database"}, "ground_state": {"method": "r²SCAN", "program": "dft", "energy_above_hull_meV_per_atom": 0, "magnetic_order": "none"}, "notes_on_the_results": {"notes": ["On the potential's vacancy and saddle, r²SCAN found forces of 0.30 eV/Å (rms). Relaxing them in r²SCAN moved atoms by up to 0.04 Å. That took 1 step for the vacancy and 1 step for the saddle.", "No barrier is given for all three directions, since the search in the learned potential found no path in all three directions among the hops of up to 6.3 Å that it screened. It dropped 3 of those, for lying over about 5 eV halfway or for sliding to another resting place. Longer hops weren't tried.", "The potential's own barrier is rough, as any over 3 eV is, since a potential learns few cells that are so squeezed.", "In the supercell the potential has 3.48 eV for the saddle that limits its own easiest path, and on the same structures, with no atom moved, a second potential, PET-OMat, has 3.26 eV.", "The search follows a limited number of forms and hops, and can miss a lower path. Of 5 candidate hops, 2 were followed to a saddle.", "The remaining notes are on the crystal's structure and ground state.", "Learned potentials relaxed some other structures of this formula and put them higher, and DFT didn't calculate them, so one may still be lower."]}, "run_times": {"this_property": ["The learned potential PET-MAD, relaxations and nudged elastic bands for a vacancy's hops (53 atoms, at least 2 paths, minima and saddles relaxed again with 323 atoms): 64 s on 16 vCPUs (AMD EPYC).", "The learned potential PET-MAD, finite-difference Hessian to precondition DFT's steps, 2 runs (53 atoms): 32 to 34 s each on 4 vCPUs (AMD EPYC).", "r²SCAN single point, 5 runs (53 atoms, 5×5×5 k-mesh): 40 s to 1.8 min each on 16 vCPUs (AMD EPYC), summing to 4.9 min.", "Together these used 1.7 vCPU-hours."]}}